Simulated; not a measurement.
{"fragment": "cyclo[C(CCH)CHCHCHCH]", "formula": "C7H5", "face": "CoAl(110)", "about": "Part of a network of reactions for the thermal atomic layer deposition of CoAl on itself. The slab was cut from the crystal at rev-vdW-DF2's lattice (a = 2.839 Å), and is 6.2 Å thick, with its lowest 50% of atoms held and Al and Co outermost. It's the face that NiAl and RhAl have lowest in rev-vdW-DF2, and its surface energy is 5% above that of CoAl's own lowest, (210), at the middle of the film's range of chemical potentials. In rev-vdW-DF2's tests of this slab with Cl, CO and an adatom, a finer k-mesh than the energies' moved an energy of adsorption by up to 0.02 eV (0.8%), a wider cell (where the site was the same) by 0.006 eV (0.3%), and more held layers by 0.04 eV (1.9%), where the percentages are of those energies' mean size. The clean slab has no moment in rev-vdW-DF2, but r²SCAN+rVV10 has a magnetic state that is 41 meV an atom lower, which isn't used.", "method": "Plane-wave PAW DFT. rev-vdW-DF2 made the structures and vibrations, from starts that learned potentials proposed, and r²SCAN+rVV10, optB88-vdW and RPBE are single points on those structures. optB88-vdW is close kin to rev-vdW-DF2, so their agreement shows little, and RPBE has no dispersion, so it binds large fragments too weakly. A star marks what is adsorbed. Each fragment is alone in its cell on a clean face, where a film that grows is crowded and rough. Energies are electronic, with no zero-point energy unless they say so. The slab is Al32Co32, with its lowest 32 atoms held, in a cell of 0.91 nm² by 22.5 Å, with a dipole correction. Its k-mesh is 2×2 shifted for structures and 3×3 shifted for energies, which are extrapolated from a Gaussian smearing of 0.2 eV. Each energy had a search for lower electronic states. rev-vdW-DF2's also tested for a magnet, and the other methods have spin only where it found one. Free molecules and solids were relaxed in rev-vdW-DF2 too, in cells and meshes of their own, and each method has one cutoff for them and the slab. Atoms count as bonded within 1.22 times the sum of their covalent radii plus 0.1 Å, and hollows of different stacking aren't told apart. Wavenumbers are with the slab held still, so by the reduced mass the stretch of a bond to one of its atoms is too low, by up to about half where that atom is much the lighter.", "search": "The learned potential PET-MAD relaxed 112 starts, which were made by docking it at random sites. It then tried 96 changes to the lowest. Another learned potential relaxed 144 more starts. DFT relaxed 2 of the proposed structures.", "known_errors": ["Against 9 binding energies of H, O and small molecules on Ru, Rh and Ir, derived from measurements, the mean absolute error was 0.33 eV (29% of the mean size) in rev-vdW-DF2, 0.49 (43%) in r²SCAN+rVV10, 0.33 (29%) in optB88-vdW and 0.29 (25%) in RPBE. In rev-vdW-DF2, all of them were too strong. RPBE's error is mostly that of NH₃ and two alkanes, which it binds too weakly or not at all. In rev-vdW-DF2, 7 differences between them of over 0.2 eV (0.61 on average) were 25% off, and 100% had the right sign. So rev-vdW-DF2 missed our pass mark (0.2 eV and 25%, with differences under 50% off and 85% right in sign). Trends between faces are barely tested. No measured case had a halogen, a precursor or a large ligand, or was on Mo or a compound.", "A random 75 early fragments were searched again, about three times as hard and from another seed. In rev-vdW-DF2 that found a state over 0.1 eV lower (3% of a mean formation energy) in 6 of them, by at most 0.8 eV. The larger ones among them had had about 50 to 65 starts on PET-MAD, where later ones have 112."], "first_starts_that_became_something_else_on_PET-MAD": {"[C]1[CH][CH]2[CH][CH][CH][C]12*": 1, "cyclo[C(CHC)CHCHCHCH]*": 1, "cyclo[C(CCH)CHCCHCH]* + H*": 1, "[C]1[CH][CH]2[CH][CH][C]1[CH]2*": 1, "others": 2}, "formation_energy_eV": {"reaction": "7 CH4(g) → cyclo[C(CCH)CHCHCHCH]* + 11.5 H2(g)", "rev-vdW-DF2": 6.94, "r²SCAN+rVV10": 7.61, "optB88-vdW": 7.18, "RPBE": 9.38, "range": "2.44 eV, 31% of their mean size (0.67 eV without RPBE)", "signs": "agree"}, "in_rev-vdW-DF2": {"bonded": "C to 1 Al and 2 Co (×2); C to 1 Al; C to 1 Co (×4)", "bonds_to_the_slab_Å": {"C1–Co(s)": [2.04, 2.05], "C1–Al(s)": [2.12], "C3–Al(s)": [2.05], "C3–Co(s)": [2.06, 2.07], "C4–Al(s)": [2.19], "C5–Co(s)": [2.17], "C7–Co(s)": [2.12], "C9–Co(s)": [2.12], "C11–Co(s)": [2.17]}, "own_bonds_Å": {"C1–C3": 1.37, "C3–C4": 1.45, "C4–C5": 1.48, "C5–C7": 1.44, "C7–C9": 1.49, "C4–C11": 1.48, "C9–C11": 1.44}, "bader_charge_e": -1.89, "bader_charges_e": {"C1": -0.64, "C3": -0.61, "C4": -0.16, "C5": -0.19, "C7": -0.17, "C9": -0.17, "C11": -0.19}, "work_function_eV": {"clean": 5.0, "with_it": 4.22}, "d_band_centre_of_the_bonded_atoms_when_clean_eV": -0.72, "largest_move_of_a_slab_atom_Å": 0.32, "wavenumbers_cm-1": "127 140 171 261 273 294 370 437 462 510 554 561 617 741 766 785 803 807 877 894 939 971 986 1022 1078 1140 1218 1270 1298 1334 1479 3001 3044 3046 3073 3083", "poses_and_their_eV_above_it_on_the_structures_mesh": [["C to 1 Al and 2 Co (×2); C to 1 Al; C to 1 Co (×4)", 0.0], ["C to 1 Al and 2 Co (×3); C to 1 Al; C to 1 Co; H to 1 Co", 0.35]], "structure_Å": "C1 0.00 0.00 1.39; H2 -0.45 0.31 2.34; C3 1.12 -0.79 1.29; C4 2.20 -1.55 1.89; C5 2.24 -3.03 1.86; H6 1.42 -3.62 2.28; C7 3.61 -3.46 1.94; H8 3.91 -4.36 2.48; C9 4.47 -2.25 1.93; H10 5.41 -2.24 2.48; C11 3.60 -1.10 1.86; H12 3.89 -0.13 2.28; Al(s) -1.28 0.91 -0.04; Co(s) -0.30 -1.38 -0.09; Co(s) 1.20 0.75 -0.09; Al(s) 2.17 -1.53 -0.30; Co(s) 2.94 -3.81 -0.04; Co(s) 4.57 -1.50 -0.04"}, "run_times": ["a search for a fragment's poses with the learned potential PET-MAD (76 atoms): 584 s on 16 vCPUs (AMD EPYC).", "relaxations with a learned potential, and not DFT (76 atoms): 24 s on one shared H100.", "rev-vdW-DF2 relaxation of a slab, 3 runs (64 to 76 atoms): 17 to 45 s each on 16 vCPUs (AMD EPYC).", "rev-vdW-DF2 single point on a slab, with a search for lower electronic states, 3 runs (64 to 76 atoms): 11 to 320 s each on 16 vCPUs (AMD EPYC).", "r²SCAN+rVV10 single point on a slab, with a search for lower electronic states, 2 runs (64 to 76 atoms): 62 to 86 s each on 16 vCPUs (AMD EPYC).", "optB88-vdW single point on a slab, with a search for lower electronic states, 2 runs (64 to 76 atoms): 23 to 27 s each on 16 vCPUs (AMD EPYC).", "RPBE single point on a slab, with a search for lower electronic states, 2 runs (64 to 76 atoms): 15 to 75 s each on 16 vCPUs (AMD EPYC, Intel Xeon).", "rev-vdW-DF2 force constants of an adsorbate by finite differences in the DFT code, 2 runs (76 atoms): 338 to 339 s each on 16 vCPUs (AMD EPYC)."]}